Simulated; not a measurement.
{"material": "amorphous Sb₂₇Ge₁₇Se₅₆", "nominal_atomic_percent": {"Ge": 17.0, "Sb": 27.0, "Se": 56.0}, "how_its_cells_were_made": "A learned potential (a NEP) cooled 6 melts of about 100 atoms (starting temperature 1200 K) at 0.7 K/ps, under 0.3 GPa, and another, PET-MAD, annealed them. VASP, in r²SCAN+rVV10 without spin, then relaxed each glass's atoms and volume at 0 K. The melts were cooled under a load, which was chosen to bring six trial glasses near their measured densities. So fast a quench leaves more disorder than a real glass has, and the composition may really crystallise or unmix.", "cell": "Number 4 of 6. One cell's values scatter about the glass's.", "atoms_in_the_cell": {"Ge": 17, "Sb": 28, "Se": 57}, "structure": {"method": "A learned potential's quench, last relaxed in r²SCAN+rVV10 by our DFT code.", "cubic_cell_side_angstrom": 14.495, "positions_angstrom": {"Ge": [[12.61, 8.08, 8.66], [8.24, 0.28, 9.19], [6.4, 9.52, 8.98], [3.89, 9.79, 9.17], [2.36, 5.45, 3.2], [2.11, 11.63, 2.88], [7.42, 10.96, 0.33], [10.4, 12.37, 3.63], [1.48, 9.62, 12.59], [0.1, 13.04, 3.73], [3.17, 10.1, 5.54], [13.68, 2.81, 12.1], [12.73, 10.76, 14.14], [13.16, 14.19, 5.5], [5.06, 6.98, 11.26], [4.06, 5.71, 14.45], [6.71, 4.07, 12.86]], "Sb": [[9.08, 0.23, 3.68], [13.56, 3.51, 5.35], [3.42, 12.77, 13.98], [11.06, 8.47, 5.14], [12.88, 10.56, 5.95], [6.11, 5.49, 4.15], [5.18, 13.77, 7.74], [9.63, 10.9, 9.92], [12.97, 6.25, 3.33], [3.5, 0.29, 1.39], [0.17, 1.77, 8.68], [6.39, 11.12, 4.32], [7.94, 3.21, 4.24], [3.03, 1.77, 12.16], [2.98, 3.75, 6.16], [12.78, 7.7, 11.92], [9.68, 13.43, 13.58], [9.48, 1.25, 1.01], [10.96, 6.16, 0.04], [1.57, 12.79, 10.17], [6.67, 2.64, 6.77], [8.85, 7.52, 6.77], [0.77, 8.11, 1.24], [10.46, 2.12, 7.15], [10.28, 3.71, 13.09], [8.06, 8.9, 13.08], [6.61, 0.7, 0.61], [12.62, 0.28, 1.14]], "Se": [[4.64, 1.19, 5.98], [12.04, 1.6, 4.4], [5.13, 7.87, 13.44], [3.57, 3.42, 3.64], [5.59, 5.11, 6.7], [3.79, 7.0, 2.13], [2.6, 0.32, 8.99], [0.41, 5.05, 1.85], [7.01, 1.75, 12.59], [0.85, 7.23, 13.26], [12.53, 3.57, 7.85], [5.08, 8.83, 5.36], [6.8, 13.01, 13.55], [1.7, 6.02, 5.4], [11.0, 4.93, 2.3], [2.68, 2.41, 0.14], [0.97, 1.85, 5.75], [8.94, 7.68, 0.72], [13.63, 10.3, 11.75], [13.3, 14.22, 7.87], [4.9, 4.59, 11.33], [1.33, 3.69, 11.55], [7.08, 11.16, 10.56], [13.31, 0.88, 10.83], [0.79, 10.68, 0.39], [3.11, 7.75, 10.15], [12.71, 8.34, 1.81], [7.93, 9.96, 7.2], [12.94, 7.13, 6.57], [13.03, 2.65, 14.37], [12.16, 4.53, 11.38], [11.24, 12.64, 5.98], [2.09, 10.18, 7.66], [5.97, 0.49, 9.9], [10.19, 10.51, 12.47], [0.56, 0.38, 2.18], [10.0, 13.53, 10.17], [6.23, 4.53, 0.62], [8.5, 5.23, 11.84], [9.7, 4.3, 5.83], [9.21, 2.46, 9.41], [1.4, 9.56, 4.07], [7.8, 14.03, 6.97], [14.32, 7.1, 9.94], [9.22, 10.33, 3.92], [3.78, 12.3, 4.83], [6.76, 13.8, 3.15], [7.95, 7.33, 4.34], [12.82, 10.48, 8.52], [5.79, 10.26, 1.91], [12.63, 12.05, 2.56], [3.88, 11.69, 10.65], [1.55, 14.02, 12.6], [12.6, 13.25, 13.52], [9.6, 11.69, 1.05], [10.7, 7.68, 9.96], [6.89, 7.34, 9.76]]}}, "density": {"method": "The volume that VASP's r²SCAN+rVV10 gave after the learned potential's quench.", "known_error": "It was about 4% under the measured density in 32 chalcogenide glasses and films.", "g_per_cm3": 4.99}, "thermal_conductivity": {"method": "Calculated by the harmonic theory of Allen and Feldman, in r²SCAN+rVV10 without spin, by our plane-wave PAW DFT code. That relaxed the cell's atoms again at its volume, to 0.003 eV/Å, and found its force constants by perturbation theory, at 300 eV and Γ. They were interpolated to 4×4×4 wavevectors. The long-ranged forces of the Born charges are left out in this cell, and the levels there are smeared by 0.05 eV. A mode's diffusivity sums its couplings to the others by the heat flux, and we gave that sum's delta function a Gaussian's standard deviation of 0.35 meV, which is four spacings of the lower half of the modes. The modes have Bose–Einstein statistics, and the structure is frozen at every temperature. Anharmonicity, the long free paths of sound waves, any electrons' heat and a film's interfaces are left out.", "known_error": "It usually reads low, and it failed its check on changes. For about 35 chalcogenide glasses and films at room temperature, it gave a median of about 0.75 of the measured value, and 0.6 to 1.15 for eight in ten. Most bulk selenides read about 0.7, as did Ge₂Sb₂Te₅, the best-measured film, while one laboratory's films and two Te-rich glasses mostly read high. It followed the changes among bulk Ge–Ga–Se glasses, but among like tellurides it did worse than assuming none. Other temperatures are unchecked, and many such glasses soften or crystallise below 600 K.", "at_300_k_w_per_m_k": 0.159, "along_x_y_and_z_at_300_k_w_per_m_k": [0.18, 0.137, 0.16], "by_temperature_w_per_m_k": {"100 K": 0.145, "150 K": 0.153, "200 K": 0.156, "250 K": 0.158, "300 K": 0.159, "400 K": 0.16, "500 K": 0.16, "600 K": 0.16}, "notes_on_the_results": {"cautions": ["Its response to a field was very uneven, or off by over 10% by the program's estimate, so it was run again without the field."]}}, "run_times": ["r²SCAN+rVV10 relaxation, perturbation theory with a field and Allen–Feldman sums in our DFT code (102 atoms): 1,190 s on 16 vCPUs (AMD EPYC).", "r²SCAN+rVV10 relaxation, perturbation theory and Allen–Feldman sums in our DFT code (102 atoms): 1,017 s on 16 vCPUs (AMD EPYC)."]}